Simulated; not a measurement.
{"formula": "TiNb2Se4S2", "space_group": "R3m", "property": "magnetic ground state among collinear orders", "method": {"name": "r²SCAN+rVV10", "program": "dft", "known_error": "On metals with no moment on V to Ni or in an f shell in our tests, it told rightly whether a magnet has a net moment or is an antiferromagnet in 4 of 7, gave moments to 7 of 18 that have no magnetic order, and made weak magnets' moments several times too large. Its competing phases and elements may have used any of our builds. Put on one zero, their energies agreed within 0.13 meV per atom in nine of ten, but about one magnetic run in fifty ended in another state."}, "notes": ["The moments are spins alone, and a site's is that within a sphere whose radius is about 0.4 of its atom's shortest bond.", "A label such as Nb2 counts that element's sites, in the structure's order.", "r²SCAN+rVV10 can give a metal moments that are too large, or that the real one lacks, and can choose the wrong order."], "caution": "Some of these results are doubtful; see the notes after them.", "structure": {"cell": {"a": 3.43, "c": 56.978}, "sites": [["Ti", "3a", 0, 0, 0], ["Nb", "3a", 0, 0, 0.224], ["Nb", "3a", 0, 0, 0.7757], ["Se", "3a", 0, 0, 0.0796], ["Se", "3a", 0, 0, 0.1386], ["Se", "3a", 0, 0, 0.8611], ["Se", "3a", 0, 0, 0.9201], ["S", "3a", 0, 0, 0.3076], ["S", "3a", 0, 0, 0.3593]], "relaxed_in": "r²SCAN+rVV10", "starting_structure": "a calculated one from the Alexandria database"}, "values": {"magnetic_order": "ferromagnetic", "kind_of_order_is_decided_in_this_method": false, "net_moment_μB_per_formula_unit": 1.75, "magnetisation_T": 0.11, "site_moments_μB": {"Ti": -0.05, "Nb2": 0.55, "Nb1": 0.54}, "spin_polarisation_at_fermi_level_percent": -47, "list_of_orders_from_another_structure_or_filling": [{"order": "parallel spins", "energy_meV_per_magnetic_atom": 0}, {"order": "spins opposed in none of the Nb2–Nb2 pairs at 3.43 Å, none of the Nb1–Nb1 pairs at 3.43 Å, none of the Nb1–Nb2 pairs at 6.88 Å and all at 12.69 Å", "energy_meV_per_magnetic_atom": 2.8}, {"order": "spins opposed in none of the Nb2–Nb2 pairs at 3.43 Å, none of the Nb1–Nb1 pairs at 3.43 Å, all of the Nb1–Nb2 pairs at 6.88 Å and all at 12.69 Å", "energy_meV_per_magnetic_atom": 3.6}]}, "ground_state": {"method": "r²SCAN+rVV10", "program": "dft", "energy_above_hull_meV_per_atom": 83}, "notes_on_the_results": {"notes": ["By their coarse meshes of k-points, the list's energies can be several meV off.", "The runs in the list of orders had another structure, spin state or filling of the orbitals than the ground state, so their energies don't measure the coupling of its spins.", "The polarisation is averaged over about 0.1 eV, and is negative since it favours the minority spin.", "The crystal's relaxation began in space group P3m1 with 9 atoms in the primitive cell, and didn't keep that symmetry.", "The magnetic order is undecided, since the lowest states are too close to rank with confidence. One of them has a net moment of 0.1 μB per formula unit, and the values are for another.", "This is the lowest state found from 23 collinear starts. The list's distances and energies, per Nb, are from rougher runs with fewer k-points, on one structure from earlier in the search, far from the final one. With the two compared states relaxed and with the full k-points, the best other state (spins opposed in none of the Nb2–Nb2 pairs at 3.43 Å, none of Nb1–Nb1 at 3.43 Å, all of Nb1–Nb2 at 6.88 Å and all at 12.69 Å) lies 1.2 meV per Nb higher. The list leaves out further states, from +6.1 up.", "Parallel spins gain 39 meV per Nb by a distortion that changes the crystal's symmetry, to which an opposed order led, and the comparison allows for that.", "It isn't a half-metal: the minority spin has a gap of 0.07 eV, but the Fermi level lies 0.07 eV above it."]}}